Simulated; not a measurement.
{"series": "Crystals of Sn3 with 6 ligands bound by 1 C, 3 ligands bound by 1 S to 2 metal atoms", "what_changes": "the ligands, or the crystal's form", "about": "These values are gathered from the members' own records, and the series may have further members that aren't given here. A pair of members is compared in the methods that have both. The methods disagree on it if two put it in opposite orders, each by more than any stated margin, and it's otherwise too close to tell if one is within that margin. Signs are counted likewise. A percentage is null where the mean size is within the margin. Agreement between methods doesn't show that they're right.", "quantities": [{"quantity": "the static energy of sublimation, in kJ/mol", "methods_and_checks": ["Plane-wave PAW DFT in VASP 6.6.1, at 520 eV, without spin–orbit coupling. rev-vdW-DF2 relaxed the crystal, with its cell and in its starting symmetry unless a mode at Γ proved clearly unstable, and the free molecule. r²SCAN-D4, r²SCAN+rVV10 and, in all but the dearest crystals, PBE0-D4 are single points on those structures. The compound is taken to stay this crystal and to evaporate whole: melting, other crystal forms, the loss of a ligand and decomposition weren't calculated, so a value doesn't show that it can be sublimed. In a check against measurements, rev-vdW-DF2 met our marks for enthalpies and temperatures, but missed our mark for changes between like compounds. They're mostly halides, carbonyls, cyclopentadienyls and β-diketonates, with no amide or alkoxide. Some vibrations, single points and gases' shapes were redone after its first scores. On 69 measured crystals the enthalpy's mean error was 13% in rev-vdW-DF2, 13% in r²SCAN-D4, 19% in r²SCAN+rVV10 and 11% in PBE0-D4, with biases of +8%, +3%, +17% and +3%. Part of that is the measurements', as two of one compound differ by 13% on average, in the 39 that have several. In rev-vdW-DF2 the change between 92 like pairs was off by 14 kJ/mol (81% of its mean size), with the right sign in 40 of the 53 changes of 10 kJ/mol or more. On 29, the kelvins at which a measured pressure is reached were off by 8%, 12%, 8% and 12%, in that order of methods, and the pressures by a mean 1.0, 1.6, 1.0 and 1.7 powers of ten. For the 16 metal-organics, hypothetical packings included, log10 of the calculated pressure over the measured one averaged +1.2, +1.9, +0.1 and +2.4, and 9 M(acac)3's entropies of sublimation were 12 to 20% too high, which r²SCAN+rVV10's high enthalpies offset. Hypothetical packings were off by 24% in 25 enthalpies and 15% in 6 temperatures, in rev-vdW-DF2. The worst temperature, ZrBr4's, was off by -44%."], "members": [{"member": "Sn3(Me)6S3 (Me is [CH3-]) in P2_1/c, COD 2217279", "rev-vdW-DF2": 117.8, "r²SCAN-D4": 108.1, "r²SCAN+rVV10": 119.7, "PBE0-D4": 120.0}, {"member": "Sn3(Me)6S3 (Me is [CH3-]) in P4_32_12, COD 7221513", "rev-vdW-DF2": 118.9, "r²SCAN-D4": 108.5, "r²SCAN+rVV10": 122.7, "PBE0-D4": 120.9}], "agreement": {"margin": 2.0, "all methods": {"on_each_member's_sign": {"agree": 2, "disagree": 0}, "on_each_pair's_order": {"agree": 0, "disagree": 0, "too_close_to_tell": 1}}, "r²SCAN-D4 against rev-vdW-DF2": {"on_each_member's_sign": {"agree": 2, "disagree": 0}, "on_each_pair's_order": {"agree": 0, "disagree": 0, "too_close_to_tell": 1}, "mean_difference": -10.1, "mean_absolute_difference_as_percent_of_the_mean_size": 8.5, "mean_absolute_difference_in_changes_between_members_as_percent_of_their_mean_size": null}, "r²SCAN+rVV10 against rev-vdW-DF2": {"on_each_member's_sign": {"agree": 2, "disagree": 0}, "on_each_pair's_order": {"agree": 0, "disagree": 0, "too_close_to_tell": 1}, "mean_difference": 2.85, "mean_absolute_difference_as_percent_of_the_mean_size": 2.4, "mean_absolute_difference_in_changes_between_members_as_percent_of_their_mean_size": null}, "PBE0-D4 against rev-vdW-DF2": {"on_each_member's_sign": {"agree": 2, "disagree": 0}, "on_each_pair's_order": {"agree": 0, "disagree": 0, "too_close_to_tell": 1}, "mean_difference": 2.1, "mean_absolute_difference_as_percent_of_the_mean_size": 1.8, "mean_absolute_difference_in_changes_between_members_as_percent_of_their_mean_size": null}}}, {"quantity": "the temperature at which the crystal's vapour pressure is 133 Pa, in K", "methods_and_checks": ["Plane-wave PAW DFT in VASP 6.6.1, at 520 eV, without spin–orbit coupling. rev-vdW-DF2 relaxed the crystal, with its cell and in its starting symmetry unless a mode at Γ proved clearly unstable, and the free molecule. r²SCAN-D4, r²SCAN+rVV10 and, in all but the dearest crystals, PBE0-D4 are single points on those structures. The compound is taken to stay this crystal and to evaporate whole: melting, other crystal forms, the loss of a ligand and decomposition weren't calculated, so a value doesn't show that it can be sublimed. Every method shares rev-vdW-DF2's harmonic vibrations. The crystal has no thermal expansion or disorder, which overstates the entropy of sublimation and the pressure. The gas is ideal, with one conformer and any mirror image. Above its melting point the real pressure is the liquid's, which is lower. In a check against measurements, rev-vdW-DF2 met our marks for enthalpies and temperatures, but missed our mark for changes between like compounds. They're mostly halides, carbonyls, cyclopentadienyls and β-diketonates, with no amide or alkoxide. Some vibrations, single points and gases' shapes were redone after its first scores. On 69 measured crystals the enthalpy's mean error was 13% in rev-vdW-DF2, 13% in r²SCAN-D4, 19% in r²SCAN+rVV10 and 11% in PBE0-D4, with biases of +8%, +3%, +17% and +3%. Part of that is the measurements', as two of one compound differ by 13% on average, in the 39 that have several. In rev-vdW-DF2 the change between 92 like pairs was off by 14 kJ/mol (81% of its mean size), with the right sign in 40 of the 53 changes of 10 kJ/mol or more. On 29, the kelvins at which a measured pressure is reached were off by 8%, 12%, 8% and 12%, in that order of methods, and the pressures by a mean 1.0, 1.6, 1.0 and 1.7 powers of ten. For the 16 metal-organics, hypothetical packings included, log10 of the calculated pressure over the measured one averaged +1.2, +1.9, +0.1 and +2.4, and 9 M(acac)3's entropies of sublimation were 12 to 20% too high, which r²SCAN+rVV10's high enthalpies offset. Hypothetical packings were off by 24% in 25 enthalpies and 15% in 6 temperatures, in rev-vdW-DF2. The worst temperature, ZrBr4's, was off by -44%."], "members": [{"member": "Sn3(Me)6S3 (Me is [CH3-]) in P2_1/c, COD 2217279", "rev-vdW-DF2": 393.0, "r²SCAN-D4": 359.0, "r²SCAN+rVV10": 400.0, "PBE0-D4": 401.0}, {"member": "Sn3(Me)6S3 (Me is [CH3-]) in P4_32_12, COD 7221513", "rev-vdW-DF2": 387.0, "r²SCAN-D4": 351.0, "r²SCAN+rVV10": 400.0, "PBE0-D4": 394.0}], "agreement": {"margin": 5.0, "all methods": {"on_each_member's_sign": {"agree": 2, "disagree": 0}, "on_each_pair's_order": {"agree": 0, "disagree": 0, "too_close_to_tell": 1}}, "r²SCAN-D4 against rev-vdW-DF2": {"on_each_member's_sign": {"agree": 2, "disagree": 0}, "on_each_pair's_order": {"agree": 1, "disagree": 0}, "mean_difference": -35.0, "mean_absolute_difference_as_percent_of_the_mean_size": 9.0, "mean_absolute_difference_in_changes_between_members_as_percent_of_their_mean_size": 33.3}, "r²SCAN+rVV10 against rev-vdW-DF2": {"on_each_member's_sign": {"agree": 2, "disagree": 0}, "on_each_pair's_order": {"agree": 0, "disagree": 0, "too_close_to_tell": 1}, "mean_difference": 10.0, "mean_absolute_difference_as_percent_of_the_mean_size": 2.6, "mean_absolute_difference_in_changes_between_members_as_percent_of_their_mean_size": 100.0}, "PBE0-D4 against rev-vdW-DF2": {"on_each_member's_sign": {"agree": 2, "disagree": 0}, "on_each_pair's_order": {"agree": 1, "disagree": 0}, "mean_difference": 7.5, "mean_absolute_difference_as_percent_of_the_mean_size": 1.9, "mean_absolute_difference_in_changes_between_members_as_percent_of_their_mean_size": 16.7}}}]}